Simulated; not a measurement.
{"material": "amorphous Si₂₉Te₇₁ oxide", "family": "optical oxide films and glasses", "design": {"base": "Te", "second": "Si", "second_percent": 29, "third": null, "third_percent": 0, "fourth": null, "fourth_percent": 0}, "nominal_atomic_percent": {"O": 66.67, "Si": 9.67, "Te": 23.67}, "method": "One cell of this glass, which learned potentials quenched from the melt and DFT then relaxed. One cell's values scatter about the glass's. Springs kept the hot anions from pairing. So fast a quench leaves more disorder than a real glass has, and the composition may really crystallise or unmix. VASP then calculated the cells in r²SCAN+rVV10 at one k-point, without spin. A cell counts as relaxed if no force is over 0.15 eV/Å. A learned potential proposes how the ions follow a strain or a field, and directions in which it slides are pinned. That can leave one cell's modulus a fifth too high. The moduli are Voigt's averages, an upper bound. Neighbours are counted within 1.32 times the cation's usual distance to its three nearest anions, and their means are over the cations. The mean bond length averages each kind of bond's median. The formation energy is from the elements' crystals and molecules, whose runs had their own cutoff and k-meshes, with no correction. The electrons' responses are plain r²SCAN's. The spectrum is of independent electrons on a finer mesh, with the empty bands raised by HSE06's shift. Tauc's line is fitted where α is 30,000 to 200,000 per cm, and no gap is given where it ends well below the cells' lowest transitions. The index is at 633 nm, from ε∞ in a finite field, with that spectrum's dispersion.", "check_against_measurements": {"summary": "Against measurements on dense films and bulk glasses of oxides and oxynitrides, this method's mean error, and its root-mean-square error in a change, were: density 1% low and 5% (45 cases); Young's modulus 18% low and 21% (29 cases); index 1% high and 3% (34 cases); dielectric constant κ 3% low and 37% (76 cases); Tauc gap 13% low and 23% (31 cases, and 1 with no value). Over amorphous materials of all sorts, they were 1% high and 2% for 50 bond lengths, and 1% high and 13% for 53 coordination numbers. No formation energy or thermal conductivity was compared.", "properties": {"density": {"bar": "met", "least_change_taken_as_resolved": "12%"}, "Young's modulus": {"bar": "missed, with an error in a change of 21% (23% among films), against a bar of 11% and 64% for predicting no change", "least_change_taken_as_resolved": "26%"}, "refractive index": {"bar": "missed, with an error in a change of 4.1% among films, against a bar of 3.5% and 19% for predicting no change", "least_change_taken_as_resolved": "7%"}, "dielectric constant κ": {"bar": "missed, with an error in a change of 37% (45% among films), against a bar of 15% and 90% for predicting no change", "least_change_taken_as_resolved": "57%"}, "Tauc gap": {"bar": "missed, with an error in a change of 23%, against a bar of 9% and 39% for predicting no change", "least_change_taken_as_resolved": "26%"}, "mean bond length": {"bar": "missed, with an error in a change of 2.7% among films, against a bar of 2% and 22% for predicting no change", "least_change_taken_as_resolved": "4%"}, "mean coordination number": {"bar": "missed, with an error in a change of 13% (15% among films), against a bar of 10% and 69% for predicting no change", "least_change_taken_as_resolved": "17%"}}}, "atoms_in_the_cell": {"O": 68, "Si": 10, "Te": 24}, "density_g_per_cm3": 4.774, "youngs_modulus_gpa": 57.255, "mean_coordination": 4.059, "mean_bond_length_angstrom": 1.859, "formation_energy_ev_per_atom": -1.604, "static_dielectric_constant": 16.854, "refractive_index": 2.015, "tauc_gap_ev": 3.691, "bulk_modulus_gpa": 36.191, "shear_modulus_gpa": 23.155, "electronic_dielectric_constant": 3.861, "hse06_gap_between_levels_at_gamma_ev": 3.652, "failures": [], "structure_from_the_learned_potential": {"cubic_cell_side_angstrom": 11.4, "positions_angstrom": {"O": [[10.636, 2.735, 1.609], [8.355, 6.563, 2.371], [10.189, 1.819, 10.576], [7.182, 3.864, 0.776], [3.031, 7.982, 2.836], [4.681, 2.522, 7.083], [5.307, 10.947, 3.444], [1.167, 5.967, 9.524], [3.462, 0.485, 5.831], [8.243, 7.785, 6.548], [4.282, 9.716, 7.533], [1.624, 9.574, 1.388], [7.062, 0.983, 4.531], [6.0, 9.783, 10.054], [4.28, 9.947, 1.0], [6.735, 8.722, 3.395], [2.813, 5.417, 2.547], [10.598, 4.996, 2.711], [1.404, 8.208, 7.91], [0.826, 1.545, 4.852], [11.01, 9.001, 9.601], [5.962, 1.981, 2.18], [1.911, 10.434, 4.057], [0.935, 5.972, 6.907], [9.789, 7.714, 4.293], [1.205, 6.934, 0.719], [10.64, 0.606, 8.345], [3.551, 1.329, 2.588], [2.776, 6.176, 4.998], [6.962, 3.466, 5.491], [8.164, 1.442, 0.981], [8.409, 10.746, 7.607], [5.838, 3.543, 9.948], [9.716, 5.404, 5.806], [10.734, 10.5, 5.535], [8.593, 2.124, 7.501], [10.941, 3.493, 8.404], [2.363, 2.188, 0.387], [6.665, 10.039, 5.635], [5.313, 6.676, 1.834], [8.171, 3.177, 3.111], [4.958, 4.989, 6.167], [3.293, 5.147, 11.256], [8.721, 9.302, 1.723], [1.572, 3.112, 2.691], [3.322, 6.465, 7.981], [5.306, 4.411, 3.63], [4.467, 8.882, 4.782], [1.082, 0.581, 2.062], [5.614, 7.631, 6.83], [0.929, 0.035, 10.346], [9.073, 7.651, 11.055], [5.93, 0.399, 7.604], [0.767, 6.952, 3.677], [1.655, 1.277, 7.687], [0.877, 4.377, 4.83], [8.996, 10.564, 10.644], [2.61, 4.043, 6.795], [9.56, 0.832, 3.58], [7.188, 5.864, 10.576], [4.661, 0.793, 10.552], [8.475, 3.706, 9.785], [7.112, 5.849, 7.862], [2.451, 9.002, 10.326], [9.619, 6.13, 8.799], [3.275, 2.831, 9.38], [10.988, 9.977, 2.823], [6.915, 6.079, 5.06]], "Si": [[2.347, 6.691, 3.485], [7.413, 2.625, 1.793], [1.827, 5.105, 5.853], [6.053, 4.706, 5.027], [1.724, 6.666, 8.18], [1.142, 10.461, 2.655], [6.952, 6.76, 6.526], [5.796, 9.649, 4.325], [7.161, 4.214, 10.57], [2.157, 1.787, 1.939]], "Te": [[0.591, 1.738, 9.288], [5.079, 1.385, 3.838], [6.531, 10.006, 7.582], [4.228, 4.287, 7.809], [8.083, 7.043, 9.341], [10.09, 7.14, 6.159], [1.417, 5.276, 11.274], [11.297, 3.291, 3.575], [4.187, 2.668, 10.993], [1.313, 0.009, 5.716], [9.215, 4.019, 7.98], [9.567, 10.392, 4.077], [10.075, 1.099, 0.909], [8.789, 0.736, 8.877], [10.1, 9.251, 11.371], [4.579, 5.014, 1.893], [3.925, 0.854, 7.662], [2.997, 8.385, 0.82], [10.471, 6.883, 2.648], [1.267, 9.865, 9.133], [7.326, 7.979, 1.71], [5.708, 10.844, 0.112], [8.361, 2.269, 4.828], [3.813, 8.226, 6.478]]}}, "structure_relaxed_by_dft": {"cubic_cell_side_angstrom": 11.552, "positions_angstrom": {"O": [[10.788, 2.735, 1.69], [8.459, 6.723, 2.498], [10.341, 1.814, 10.763], [7.264, 3.882, 0.785], [3.076, 8.046, 2.843], [4.662, 2.553, 7.206], [5.332, 11.104, 3.485], [1.273, 6.017, 9.597], [3.449, 0.52, 5.952], [8.342, 7.845, 6.593], [4.337, 9.802, 7.559], [1.711, 9.722, 1.463], [7.134, 0.989, 4.51], [6.023, 10.129, 10.052], [4.384, 10.069, 0.924], [6.85, 8.916, 3.445], [2.968, 5.46, 2.562], [10.693, 5.009, 2.834], [1.476, 8.303, 8.08], [0.873, 1.573, 4.921], [11.192, 9.125, 9.76], [6.058, 1.982, 2.196], [1.947, 10.636, 4.114], [0.991, 6.094, 6.955], [10.06, 7.721, 4.408], [1.334, 7.019, 0.675], [10.749, 0.603, 8.49], [3.612, 1.417, 2.594], [2.805, 6.217, 5.012], [7.031, 3.432, 5.527], [8.311, 1.483, 1.0], [8.433, 10.957, 7.74], [5.869, 3.654, 10.115], [9.834, 5.453, 5.984], [10.9, 10.711, 5.551], [8.692, 2.138, 7.697], [10.997, 3.525, 8.552], [2.368, 2.297, 0.422], [6.723, 10.215, 5.699], [5.449, 6.8, 1.988], [8.26, 3.18, 3.142], [5.026, 4.971, 6.256], [3.324, 5.127, 11.352], [8.881, 9.42, 1.764], [1.565, 3.152, 2.765], [3.392, 6.526, 8.002], [5.406, 4.458, 3.691], [4.538, 9.02, 4.813], [1.149, 0.607, 2.083], [5.691, 7.718, 6.789], [0.963, 0.045, 10.442], [9.198, 7.777, 11.183], [5.911, 0.406, 7.624], [0.826, 6.924, 3.613], [1.646, 1.266, 7.815], [0.868, 4.416, 4.913], [9.145, 10.664, 10.776], [2.634, 4.121, 6.851], [9.655, 0.808, 3.598], [7.292, 5.926, 10.74], [4.635, 0.877, 10.743], [8.539, 3.739, 9.948], [7.163, 5.983, 8.001], [2.436, 9.141, 10.522], [9.676, 6.202, 8.952], [3.294, 2.876, 9.516], [11.178, 10.161, 2.855], [7.026, 6.059, 5.19]], "Si": [[2.419, 6.729, 3.477], [7.512, 2.642, 1.801], [1.844, 5.182, 5.897], [6.137, 4.708, 5.119], [1.797, 6.747, 8.25], [1.19, 10.641, 2.694], [7.037, 6.828, 6.617], [5.871, 9.813, 4.374], [7.224, 4.27, 10.729], [2.187, 1.854, 1.969]], "Te": [[0.584, 1.699, 9.414], [5.149, 1.399, 3.824], [6.567, 10.195, 7.647], [4.23, 4.337, 7.882], [8.154, 7.111, 9.502], [10.185, 7.192, 6.304], [1.471, 5.366, 11.366], [11.458, 3.311, 3.665], [4.173, 2.788, 11.145], [1.34, 0.032, 5.779], [9.281, 4.027, 8.144], [9.748, 10.534, 4.098], [10.214, 1.132, 0.945], [8.906, 0.739, 9.03], [10.23, 9.355, 11.512], [4.758, 5.126, 1.971], [3.922, 0.886, 7.767], [3.037, 8.523, 0.839], [10.621, 6.89, 2.744], [1.293, 9.954, 9.272], [7.467, 8.131, 1.791], [5.727, 11.073, 0.037], [8.428, 2.262, 4.836], [3.904, 8.328, 6.493]]}}, "run_times": ["melt and quench on the learned potential PET-MAD-S 1.6 (with VASP's single points, to correct its pressure), 6 runs (99 to 102 atoms): 5,722 to 9,809 s each on 4 vCPUs (AMD EPYC).", "r²SCAN+rVV10 relaxation in VASP, 6 runs (99 to 102 atoms): 476 to 3,036 s each on 16 vCPUs (AMD EPYC, Intel Xeon).", "r²SCAN response to a field in VASP, 4 runs (99 to 102 atoms): 1,320 to 1,912 s each on 16 vCPUs (AMD EPYC, Intel Xeon).", "r²SCAN+rVV10 force constants in VASP, 4 runs (99 to 102 atoms): 590 to 1,012 s each on 16 vCPUs (AMD EPYC).", "r²SCAN+rVV10 elastic constants in VASP, 6 runs (99 to 102 atoms): 828 to 1,438 s each on 16 vCPUs (AMD EPYC, Intel Xeon).", "HSE06 levels in VASP, 4 runs (99 to 102 atoms): 175 to 309 s each on 16 vCPUs (AMD EPYC).", "r²SCAN optical spectrum in VASP, 4 runs (99 to 102 atoms): 562 to 700 s each on 16 vCPUs (AMD EPYC, Intel Xeon)."]}